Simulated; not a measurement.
{"formula": "Ca2Rh3IrSn4", "space_group": "P-4m2", "property": "band gap", "method": {"name": "HSE06, without phonons or spin–orbit coupling", "program": "dft", "known_error": "In our tests HSE06 closed several narrow gaps, of up to 0.3 eV, and an optical one of 0.75 eV. A zero can also be false where the real crystal has a lower symmetry."}, "structure": {"cell": {"a": 4.434, "c": 10.834}, "sites": [["Ca", "2g", 0, 0.5, 0.24], ["Rh", "1a", 0, 0, 0], ["Rh", "2g", 0, 0.5, 0.632], ["Ir", "1b", 0.5, 0.5, 0], ["Sn", "1c", 0.5, 0.5, 0.5], ["Sn", "1d", 0, 0, 0.5], ["Sn", "2g", 0, 0.5, 0.871]], "relaxed_in": "r²SCAN", "starting_structure": "a calculated one from the Alexandria database"}, "values": {"band_gap_eV": 0.0, "band_gap_with_spin_orbit_eV": null}, "ground_state": {"method": "r²SCAN", "program": "dft", "energy_above_hull_meV_per_atom": 21, "band_gap_eV": 0.0, "band_gap_with_spin_orbit_eV": 0.0, "magnetic_order": "none"}, "notes_on_the_results": {"notes": ["HSE06 with spin–orbit coupling wasn't run, since so plain a metal would have no gap with it either."]}, "run_times": {"this_property": ["HSE06 single point with band energies (10 atoms, 72 k-points, bands at 7 k-points): 43 s on 16 vCPUs (AMD EPYC)."]}}